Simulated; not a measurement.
{"film": "amorphous In–Ga–Zn oxide (In:Ga:Zn = 3:1:2)", "defect": "an oxygen vacancy", "method": "Plane-wave PAW DFT in VASP 6.6.1, with the potentials In_d, Ga_d_GW, Zn, O and H, at 450 eV, in a periodic amorphous cell of about 72 metal atoms, made self-consistent at the one k-point (¼, ¼, ¼). Each run begins with a rough one in PBEsol, which in a charged cell gives a BRMIX warning, as it starts from neutral atoms. Every run is a single point at a structure that r²SCAN relaxed in our DFT code, in a cell that a learned potential had quenched. A defect's structure is a minimum from a search about one site. It needn't be the lowest there, nor its charge the stable one. The cell has one defect for about 100 O, and a uniform background cancels any charge. Its O are matched to the perfect film's by the least movement, which also names any vacant site, and a distance from the defect is from the nearest of that site and its H. r²SCAN and LAK are meta-GGAs, and HSE06 is a screened hybrid. A quadrupole coupling, as NMR sees it, is C_Q = eQV_zz/h, where V_zz is the largest principal value in size of the electric field gradient at the nucleus, with the atoms at rest and no spin. η is that tensor's asymmetry, from 0 to 1, and near 1 the sign of C_Q means little. Q is 2.85783 for ²H, −25.58 for ¹⁷O, 772 for ¹¹⁵In, 107 for ⁷¹Ga and 122 for ⁶⁷Zn, in mb (Pyykkö, Mol. Phys. 116, 1328, 2018), the last good to 8%. The cores are frozen, so their polarisation is left out. The atoms described are any H, any hydroxyl's O, the nearest metal to any H on metal and, where electrons are trapped, the nearby metal or pair of metals whose spheres gain most s electrons in r²SCAN. Beside an H, those must also match the metals that hold the electrons in our DFT code. If that leaves no O or no metal, the most changed one is added, which is that within 4 Å whose 1s level the defect moves most, up or down. In, Ga and Zn count as bonded to O within 2.65, 2.35 and 2.5 Å, and to H within 2.45, 2.2 and 2.25, and H to O within 1.3.", "film's_making": "The film is modelled by 7 cubic, periodic and stoichiometric cells of 168 atoms, with no surface and no hydrogen of their own. A learned potential cooled each from a melt, at 10 K/ps from 1,900 to 700 K, at no pressure. 1 more of this film's cells was dropped for beginning to crystallise. r²SCAN relaxed the cells to zero pressure, though a cube keeps a shear stress of about 1 GPa, and aged them: it put a vacancy (neutral, and +2) or a proton at each O, or a hydride beside each metal atom, relaxed, undid that and relaxed again, and kept any form that was over 0.04 eV lower with no O–O or metal–metal bond. A wider search can still find lower ones. A sputtered or ALD film isn't made so, and its structure may differ.", "known_errors": "Against PySCF's r²SCAN with all electrons in 11 small molecules, the gradients at In, Ga and Zn were on average 10 to 12% too small with the usual potentials, and 2 to 4% with semicore ones, which free the next s and p shells. With either they were about 4% too small at O, and 3% too large at H. In four cells of amorphous InGaZnO₄, semicore potentials raised In's by 10%, Ga's by 9% and Zn's by 4%. No value here is corrected for that. In five defects' cells with the usual potentials, a cutoff of 600 eV or four k-points moved an element's in r²SCAN by under 1% on average. No larger cell was tried, and no second code has repeated a film.", "lab_check": "Against seven measured couplings of Zn, Ga and O in crystalline oxides and hydroxides, r²SCAN's median miss was 20%, which misses our bar of 15%, LAK's 20% and HSE06's 18%. r²SCAN's were 20 to 26% too small at three Ga, 43% at the one Zn, and up to 17% too large at three O. With semicore potentials, which we tried afterwards, its median miss was 18%. We found none at In or H, or in a film.", "series": "Quadrupole couplings: oxygen vacancies in amorphous In–Ga–Zn oxide (In:Ga:Zn = 3:1:2)", "cell": {"name": "cell 4, site 103", "atoms_with_no_defect": "In36 Ga12 Zn24 O96", "side_Å": 12.93, "film's_density_g/cm³": 6.19}, "charge": "+2", "metals_about_the_vacant_site_in_the_perfect_film": "In3Zn", "atoms_within_4_Å_of_the_defect_or_described_below,_by_their_numbers_in_this_cell,_xyz_in_Å": "the vacant site: 0.00 0.00 0.00; In 23: -1.15 1.61 -1.37; In 9: -1.91 -0.13 1.58; O 162: -1.46 -1.95 0.65; In 30: 2.39 -0.34 0.85; O 146: 1.81 -1.71 -0.61; Zn 70: 0.26 -2.74 -0.21; O 129: 0.12 2.80 -0.16; O 85: -0.50 0.84 2.64; O 145: -2.58 1.19 0.11; O 119: 2.07 1.62 1.66; O 125: 2.78 0.96 -1.07; O 164: -2.04 -0.21 -2.42; O 107: 1.45 -1.26 2.55; O 89: 0.20 1.79 -2.92; In 20: 0.33 2.70 2.26; Zn 68: -0.70 -1.46 -3.24; O 126: -0.98 -3.01 -1.81; In 5: 2.30 2.85 -0.15; Ga 44: 0.31 -0.44 3.79; In 19: 1.99 0.87 -3.16; In 13: -2.81 -2.45 -0.98", "nuclei": [{"nucleus": "¹⁷O of atom 146", "is": "the most changed O within 4 Å", "neighbours_(and_how_many_O_each_metal_has)": "Ga at 1.90 Å (5 O), Zn at 1.91 Å (5 O), In at 2.08 Å (5 O)", "from_the_defect_Å": 2.57, "in_the_perfect_film": "Ga at 1.83 Å (5 O), Zn at 1.90 Å (4 O), In at 2.12 Å (6 O)", "moved_from_there_Å": 0.29, "in_the_perfect_film_in_r²SCAN": {"C_Q_MHz": 4.85, "η": 0.86}, "C_Q_MHz": {"r²SCAN": 4.82, "LAK": 4.49, "HSE06": 5.05}, "η": {"r²SCAN": 0.71, "LAK": 0.78, "HSE06": 0.7}}, {"nucleus": "¹¹⁵In of atom 23", "is": "the most changed metal within 4 Å", "neighbours": "O at 2.06, 2.10, 2.11, 2.12 and 2.29 Å; nearest metal Ga at 3.06 Å", "from_the_defect_Å": 2.41, "in_the_perfect_film": "O at 2.08, 2.13, 2.14, 2.18, 2.28 and 2.32 Å; nearest metal Ga at 3.03 Å", "moved_from_there_Å": 0.28, "in_the_perfect_film_in_r²SCAN": {"C_Q_MHz": -150, "η": 0.71}, "C_Q_MHz": {"r²SCAN": 311, "LAK": 307, "HSE06": 329}, "η": {"r²SCAN": 0.55, "LAK": 0.56, "HSE06": 0.56}}], "other_atoms_within_4_Å": {"columns": "the atom (and its neighbours), its distance from the defect in Å, C_Q in MHz in the perfect film in r²SCAN, the same here in r²SCAN, LAK and HSE06, and η here in r²SCAN", "rows": ["In 9 (5 O, was 6 O) 2.48 -151 -132 -131 -140 0.89", "O 162 (In2Zn2) 2.52 0.91 -2.45 -2.29 -2.57 0.35", "In 30 (5 O, was 6 O) 2.56 -162 -248 -245 -262 0.52", "Zn 70 (5 O, was 4 O) 2.76 33.8 -21.6 -21.9 -22.3 0.50", "O 129 (In4) 2.81 3.10 2.93 2.70 3.10 0.52", "O 85 (In2Ga) 2.82 5.08 5.39 4.96 5.66 0.21", "O 145 (In3, was In4) 2.84 -1.60 2.95 2.72 3.15 0.37", "O 119 (In4) 3.11 2.28 2.60 2.51 2.68 0.49", "O 125 (In4) 3.14 2.22 1.97 1.80 2.14 0.44", "O 164 (InGaZn) 3.17 -3.48 -3.39 -3.30 -3.48 0.74", "O 107 (In2Ga) 3.20 5.52 5.19 4.79 5.50 0.51", "O 89 (In3) 3.43 5.50 5.92 5.47 6.22 0.19", "In 20 (6 O) 3.53 205 192 191 200 0.26", "Zn 68 (4 O) 3.62 18.0 -15.7 -15.8 -16.4 0.93", "O 126 (In2Zn2) 3.65 -2.65 -2.35 -2.32 -2.41 0.81", "In 5 (6 O) 3.67 129 -104 -103 -111 0.80", "Ga 44 (5 O) 3.82 -13.1 -13.3 -13.4 -13.8 0.20", "In 19 (5 O) 3.83 -388 -357 -354 -375 0.87", "In 13 (5 O) 3.85 335 350 347 365 0.84"]}, "run_times": ["r²SCAN ground state, with core levels and field gradients, in VASP, 2 runs (167 to 168 atoms): 436 to 1,009 s each on 16 vCPUs (Intel Xeon).", "LAK ground state, with core levels and field gradients, in VASP (167 atoms): 804 s on 16 vCPUs (Intel Xeon).", "HSE06 ground state, with core levels and field gradients, in VASP (167 atoms): 2,967 s on 16 vCPUs (Intel Xeon)."]}